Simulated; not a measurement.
{"formula": "HfAlSi", "space_group": "Cmcm", "property": "electric field gradients and quadrupole couplings", "method": {"name": "r²SCAN", "program": "dft", "known_error": "In our tests on 74 crystals, 83 quadrupole couplings of various elements lay typically 10% from the measured ones, and within 25% four times in five, though small ones can be far off."}, "notes": ["The gradients are for atoms at rest. Vzz is the tensor's principal value of largest size. A coupling is the size of eQVzz/h, for the isotope's tabulated quadrupole moment Q (Stone, IAEA, INDC(NDS)-0833, 2021).", "Spin–orbit coupling is left out, which can move the gradients at and beside Hf. In our tests it moved some heavy elements' by next to nothing, and Bi's in Bi₂Se₃ by over half."], "caution": "Some of these results are doubtful; see the notes after them.", "structure": {"cell": {"a": 3.954, "b": 9.254, "c": 5.379}, "sites": [["Hf", "4c", 0, 0.2973, 0.25], ["Al", "4a", 0, 0, 0], ["Si", "4c", 0, 0.6017, 0.25]], "relaxed_in": "r²SCAN", "starting_structure": "a calculated one from the Alexandria database"}, "values": {"sites": {"Hf": {"Vzz_1e21_V_per_m2": 9.3, "asymmetry": 0.32, "isotope": "177Hf", "quadrupole_coupling_size_MHz": 758, "highest_NQR_line_MHz": 161}, "Al": {"Vzz_1e21_V_per_m2": -1.31, "asymmetry": 0.3, "Vzz_axis": "at 78° to its shortest bond (to Si)", "isotope": "27Al", "quadrupole_coupling_size_MHz": 4.66, "highest_NQR_line_MHz": 1.38}, "Si": {"Vzz_1e21_V_per_m2": -1.69, "asymmetry": 0.06}}}, "ground_state": {"method": "r²SCAN", "program": "dft", "energy_above_hull_meV_per_atom": 63, "magnetic_order": "none"}, "notes_on_the_results": {"notes": ["By Löwdin's projections, Al's p orbital along the axis of Vzz holds 0.86 electrons, and the two across it 0.66 each on average. These counts move charge from anions to cations, so they compare only between sites with like neighbours, and to about 0.03 electron. In our tests an imbalance of under 0.2 electron followed the gradient poorly.", "At Hf and Si, a coarser mesh of k-points may change the gradient by up to a quarter, or by 0.04 × 10²¹ V/m² where it is small."]}, "run_times": {"this_property": ["r²SCAN single point with electric field gradients (6 atoms, 3,960 k-points): 10 s on 16 vCPUs (AMD EPYC).", "r²SCAN single point with electric field gradients (6 atoms, 1,920 k-points): 45 s on 4 vCPUs (Intel Xeon).", "r²SCAN single point (6 atoms, 960 k-points): 27 s on 4 vCPUs (Intel Xeon).", "Together these used 7.5 vCPU-minutes."]}}